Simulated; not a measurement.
{"formula": "Nb2VFe", "space_group": "P4/mmm", "property": "relaxed structure and formation energy", "method": {"name": "r²SCAN", "program": "dft", "known_error": "On magnetic metals in our tests, it missed measured formation enthalpies by 0.08 eV per atom and volumes by 2% on average. Its competing phases and elements may have used any of our builds. Put on one zero, their energies agreed within 0.13 meV per atom in nine of ten, but about one magnetic run in fifty ended in another state."}, "notes": ["A learned potential took the relaxation's first steps, and DFT finished it. No distortion of lower symmetry was looked for, except any that an order of spins or orbitals brings, so the crystal may be unstable against one.", "The hull is built from a list of measured and predicted phases of these elements, in the same method. Most of those were relaxed by a learned potential and then loosely by DFT, which in a few left the potential's cell as it was.", "In our tests the cohesive energies of 22 transition metals missed by 0.4 eV per atom on average, and a compound carries its elements' errors in proportion.", "The states at the Fermi level are averaged over about 0.1 eV.", "The formation energy is relative to bcc Nb, bcc V and ferromagnetic bcc Fe.", "Our list of phases has no other structure of this formula, so none was compared.", "r²SCAN puts the magnetic metals Cr, Fe and Co too low in energy beside many of their compounds, so one that has been made can seem unstable, most of all where that element is among its competing phases. In our tests, the formation energies of CoSb, Co₂P, Zr₂Co, HfCo₂, FeGe, FeSi and Cr₃Si lay about 0.1 to 0.2 eV per atom above measured ones, but those of Pt's alloys with Cr or Fe (CrPt₃, FePt, FePt₃ and Fe₃Pt) lay about as far below.", "r²SCAN can give a metal moments that are too large, or that the real one lacks, and can choose the wrong order."], "structure": {"cell": {"a": 3.11, "c": 6.249}, "sites": [["Nb", "2g", 0, 0, 0.2544], ["V", "1c", 0.5, 0.5, 0], ["Fe", "1d", 0.5, 0.5, 0.5]], "relaxed_in": "r²SCAN", "before_relaxation": {"source": "a calculated one from the Alexandria database", "space_group": "P4/mmm", "cell": {"a": 3.116, "c": 6.236}, "sites": [["Nb", "2g", 0, 0, 0.2547], ["V", "1c", 0.5, 0.5, 0], ["Fe", "1d", 0.5, 0.5, 0.5]]}}, "values": {"formation_energy_eV_per_atom": 0.021, "energy_above_hull_meV_per_atom": 81, "cohesive_energy_eV_per_atom": 5.53, "band_gap_eV": 0.0, "states_at_fermi_level_per_eV_per_atom": 0.76, "unenhanced_sommerfeld_coefficient_mJ_per_K2_per_mol_of_atoms": 1.8, "density_g_per_cm3": 8.04, "volume_Å3_per_atom": 15.11, "magnetic_order": "ferrimagnetic", "kind_of_order_is_decided_in_this_method": true, "net_moment_μB_per_formula_unit": 0.39, "dimensions_of_bonding": 3, "is_polar": false, "nearest_neighbours_Å": {"Nb–Fe": 2.68, "Nb–V": 2.71}, "neighbours": {"Nb": "4 Fe at 2.68 Å, 4 V at 2.71 Å and 6 Nb (1 at 3.07, 4 at 3.11 and 1 at 3.18 Å)", "V": "8 Nb at 2.71 Å, 4 V at 3.11 Å and 2 Fe at 3.12 Å", "Fe": "8 Nb at 2.68 Å, 4 Fe at 3.11 Å and 2 V at 3.12 Å"}, "lowest_mixture_of_other_formulas": [{"formula": "Nb", "share_of_atoms": 0.4}, {"formula": "VFe2", "space_group": "I4/mmm", "share_of_atoms": 0.3, "formation_energy_eV_per_atom": -0.127, "structure_is_by_analogy": true}, {"formula": "Nb2V3Fe", "space_group": "R-3m", "share_of_atoms": 0.3, "formation_energy_eV_per_atom": -0.073, "structure_is_from": "Alexandria"}], "energy_above_that_mixture_meV_per_atom": 81}, "run_times": {"relaxation_and_ground_state": ["The learned potential PET-OMat, first guess at the structure, which DFT may not use (4 atoms): 13 s on 4 vCPUs (AMD EPYC).", "r²SCAN single point, 3 runs (4 atoms, spin-polarised): from 11 s (144 k-points) to 31 s (810 k-points, light settings) on 4 vCPUs (AMD EPYC), summing to 58 s.", "r²SCAN relaxation (4 atoms, 576 k-points, spin-polarised, 5 steps): 14 s on 4 vCPUs (AMD EPYC).", "r²SCAN relaxation, 4 runs (spin-polarised): from 12 s (8 atoms, 288 k-points, 5 steps) to 41 s (16 atoms, 144 k-points, 6 steps) on 16 vCPUs (AMD EPYC), summing to 93 s.", "r²SCAN single point, 13 runs (light settings): from 6 s (4 atoms, 810 k-points) to 33 s (8 atoms, 400 k-points, spin-polarised) on 4 vCPUs (AMD EPYC), summing to 3.6 min.", "r²SCAN single point, 3 runs (spin-polarised): from 18 s to 31 s (both of those: 16 atoms, 256 k-points, light settings) on 16 vCPUs (AMD EPYC), summing to 68 s.", "r²SCAN single point with band energies (4 atoms, 3,468 k-points, bands at 325 k-points, spin-polarised): 14 s on 16 vCPUs (AMD EPYC).", "Together these used 67 vCPU-minutes."]}}